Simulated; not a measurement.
{"formula": "Na2In2B2P4O16(OH)2", "space_group": "P2_1/c", "property": "band gap", "method": {"name": "HSE06, without phonons or spin–orbit coupling, but for the values that name the coupling", "program": "dft"}, "notes": ["Coordinates of k are in the reciprocal axes of the conventional cell."], "caution": "The crystal's structure or ground state is in some doubt; see the notes after the results.", "values": {"band_gap_eV": 6.38, "gap_type": "direct", "valence_top_at": "Γ", "conduction_bottom_at": "Γ", "least_direct_gap_eV": 6.38, "band_gap_with_spin_orbit_eV": 6.38}, "structure": {"cell": {"a": 5.184, "b": 16.823, "c": 8.98, "beta": 121.24}, "sites": [["Na", "4e", 0.0221, 0.1618, 0.1641], ["In", "4e", 0.4771, 0.6598, 0.7992], ["H", "4e", 0.2711, 0.0289, 0.5206], ["B", "4e", 0.3518, 0.5242, 0.2432], ["P", "4e", 0.2328, 0.6689, 0.078], ["P", "4e", 0.2609, 0.0873, 0.9326], ["O", "4e", 0.0164, 0.6357, 0.6197], ["O", "4e", 0.0588, 0.1993, 0.5795], ["O", "4e", 0.1487, 0.5861, 0.1248], ["O", "4e", 0.1777, 0.0132, 0.8115], ["O", "4e", 0.3432, 0.7199, 0.2405], ["O", "4e", 0.362, 0.0572, 0.1199], ["O", "4e", 0.4231, 0.0318, 0.6432], ["O", "4e", 0.487, 0.6588, 0.0398], ["O", "4e", 0.4852, 0.6329, 0.5665]], "relaxed_in": "r²SCAN", "starting_structure": "a measured one from the Crystallography Open Database"}, "ground_state": {"method": "r²SCAN", "program": "dft", "energy_above_hull_meV_per_atom": 0, "band_gap_eV": 5.18, "magnetic_order": "none"}, "notes_on_the_results": {"notes": ["The valence bands are as high at the zone-boundary point k = (0, 0.5, 0), to within 0.01 eV.", "Spin–orbit coupling doesn't change the gap in r²SCAN on this structure, and so is taken not to change HSE06's.", "The remaining notes are on the crystal's structure and ground state.", "Learned potentials relaxed some other structures of this formula and put them higher, and DFT didn't calculate them, so one may still be lower."], "on_the_method": {"known_error": "In our tests on 19 crystals other than halides to which it gave over 6 eV, HSE06 missed the measured gap, mostly an edge of absorption, by 0.65 eV on average, and was usually too narrow."}}, "run_times": {"this_property": ["HSE06 single point with band energies (60 atoms, 10 k-points, bands at 7 k-points): 62 s on 32 vCPUs (AMD EPYC).", "r²SCAN+SOC single point with band energies (60 atoms, 18 k-points, with a search for the band edges over many further k-points): 51 s on 16 vCPUs (AMD EPYC).", "Together these used 47 vCPU-minutes.", "Of these, the runs added for a study of the band edges with spin–orbit coupling (methods run: r²SCAN+SOC) used 14 vCPU-minutes.", "A calculation may also rest on runs that weren't added for it."]}}